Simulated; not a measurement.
{"property": "adsorption energy", "adsorbate": "Hacac", "adsorbate_name": "acetylacetone (enol)", "adsorbate_formula": "C5H8O2", "surface": "bare tetragonal SrTiO₃(001), TiO₂-ended", "series": ["Adsorption of Hacac on bare TiO₂ and SrTiO₃, changing the form and face"], "definition": "The energy of the slab with one adsorbate, less those of the relaxed clean slab and the free adsorbate, so that a negative one means binding. It has no zero-point, thermal or spin–orbit term.", "method": "Plane-wave PAW DFT, with a dipole correction and Gaussian smearing of 0.01 eV, extrapolated to none. r²SCAN+rVV10 relaxed the slabs at a cutoff of 570 eV with a shifted 2×2 mesh. rev-vdW-DF2, RPBE-D3, HSE06-D3 and ωB97M-V are self-consistent single points on those structures, at 510 eV (570 for ωB97M-V). D3 is the dftd3 library's, with zero damping for RPBE and Becke–Johnson damping for HSE06. The free adsorbate is in a box, at Γ, relaxed from a conformer that the learned potential OrbMol chose. The DFT code's cutoffs are the middle of a smooth edge, and its single points have its search for lower electronic states. The slab's runs have no spin, and that with the adsorbate was tested for a magnetic state.", "slab": "The slab was cut from the bulk crystal, with 5 planes, of which the lowest 2 are held. Its back is bare and relaxed. Its cell has 24 Ti, 64 O and 16 Sr, and one adsorbate on one side, which is 0.83 per nm².", "search": "The learned potential PET-MAD with D3 and another learned potential proposed poses from 240 starts and 48 further moves. DFT took a few steps in 12 trials, and went on to relax 6. The search was for the whole molecule, and didn't look for its reactions, whose products may lie much lower. Starts were put in contact, so a barrier may lie between the gas and a structure here.", "known_errors": "Against 25 measured energies of small molecules on bare MgO, TiO₂ and ZnO, r²SCAN+rVV10 passed our check. It missed them by 0.12 eV on average (20% of their mean), always binding too strongly, and changes between like cases by 0.08 eV (23%). The other methods' errors in the energies were 9% in rev-vdW-DF2, 17% in RPBE-D3, 24% in HSE06-D3 and 19% in ωB97M-V. In 76 adsorptions of molecules on silicon and, less often, its oxide and nitride, mostly weak ones, the mean differences from our values corrected to CCSD(T) were 8% (0.05 eV) for r²SCAN+rVV10, 10% for rev-vdW-DF2, 12% for ωB97M-V, 15% for RPBE-D3 and 17% for HSE06-D3. In 70 random cases, two searches that were at least as thorough as this one differed by over 0.05 eV in five (by up to 1.2 eV, or about 50%), and in a sixth only one of them found a minimum with the molecule whole. So a lower structure is missed in a few per cent or more. In 25 cases, 1.3 to 2 times the area moved the energy by 0.02 eV on average (1%), and 0.19 at most. In 27 cases on nine crystalline faces, a slab half as thick again moved it by 0.01 eV on average (1%) and 0.08 at most, but on rutile TiO₂(110) the thickness moved it by up to 0.3 eV (12%).", "notes": ["This slab is the plain cut of the crystal's low-temperature form, and leaves out any reconstruction of the real face."], "adsorption_energy_eV": {"r²SCAN+rVV10": -1.56, "rev-vdW-DF2": -1.25, "RPBE-D3": -1.1, "HSE06-D3": -1.79, "ωB97M-V": -1.81}, "agreement": "The 5 functionals agree on the sign. They span 0.71 eV, or 46% of r²SCAN+rVV10's value.", "lower_product_from_another_start": {"about": "So in r²SCAN+rVV10 the whole adsorbate is at best metastable. The barrier to this wasn't calculated and may be high, and other products may lie lower.", "binding": "It is split into C5H7O2 (bonded to the surface's Ti) and H (bonded to the surface's O). Within the adsorbate 1 O–H bond opened.", "energy_from_the_same_zero_eV": {"r²SCAN+rVV10": -2.46, "rev-vdW-DF2": -2.09, "RPBE-D3": -2.07, "HSE06-D3": -2.57, "ωB97M-V": -2.6}}, "in_r²SCAN+rVV10": {"geometry": {"about": "A bond here is a distance within 0.4 Å of the sum of two covalent radii, or 0.3 Å with H.", "binding": "2 of its O are each bonded to 1 Ti of the surface; 1 of its C is bonded to 1 O of the surface. Within the adsorbate 1 O–H bond opened and 1 O–H bond formed.", "bonds_to_the_surface": {"adsorbate O (which had bonds to 1 C and 1 H) to surface Ti (which had bonds to 5 O)": {"ang": [1.92], "bond_index_ICOBI": [0.69]}, "adsorbate O (which had bonds to 1 C) to surface Ti (which had bonds to 5 O)": {"ang": [2.24], "bond_index_ICOBI": [0.26]}, "adsorbate C (which had bonds to 2 C and 1 O) to surface O (which had bonds to 2 Sr and 2 Ti)": {"ang": [1.45], "bond_index_ICOBI": [0.88]}}, "height_of_its_lowest_O_over_the_outermost_O_and_Ti_ang": 1.89, "angles_free_and_adsorbed_deg": {"at its bonded C": [[114.9, 121.0, 124.1], [109.3, 110.9, 111.1]]}, "largest_move_in_the_slab_but_for_H_ang": {"O": 0.57}, "shortest_distance_to_its_periodic_images_ang": 6.27}, "parts_of_the_energy_eV": {"straining_the_slab": 1.68, "straining_the_adsorbate": 2.18, "between_its_periodic_images_without_the_slab": -0.01, "joining_the_two_in_those_shapes": -5.41}, "rVV10's_term_within_the_whole_eV": -0.53, "bader_charges_e": {"net_on_the_adsorbate's_atoms": -0.09, "at_its_closest_bonds_before_and_after": {"adsorbate O (which had bonds to 1 C and 1 H)": [-1.2, -1.15], "adsorbate O (which had bonds to 1 C)": [-1.2, -1.22], "surface Ti (which had bonds to 5 O)": [2.29, 2.3], "adsorbate C (which had bonds to 2 C and 1 O)": [0.68, 1.02]}}, "dipole_of_the_free_adsorbate_debye": 3.12, "shift_of_the_vacuum_level_on_adsorption_eV": -0.12, "other_relaxed_structures": [{"binding": "2 of its O are each bonded to 1 Ti of the surface.", "closest_bonds": ["adsorbate O (which had bonds to 1 C) to surface Ti (which had bonds to 5 O), 2.17 Å", "adsorbate O (which had bonds to 1 C and 1 H) to surface Ti (which had bonds to 5 O), 2.38 Å"], "energy_from_the_same_zero_eV": -1.55}, {"binding": "1 of its O is bonded to 1 Ti of the surface; 1 of its C is bonded to 1 Ti of the surface; 1 of its C is bonded to 1 O of the surface. It donates 1 hydrogen bond. Within the adsorbate 1 O–H bond opened and 1 O–H bond formed.", "closest_bonds": ["adsorbate O (which had bonds to 1 C and 1 H) to surface Ti (which had bonds to 5 O), 1.98 Å", "adsorbate C (which had bonds to 2 C and 1 H) to surface Ti (which had bonds to 5 O), 2.36 Å"], "energy_from_the_same_zero_eV": -1.35}], "structure": {"about": "In Å, from the slab's nearest atom, with z along the outward normal.", "cell_ang": [[11.005, 0.0, 0.0], [0.0, 11.005, 0.0], [0.0, 0.0, 29.0]], "adsorbate": ["C 2.82 -2.81 2.52", "C 1.54 -2.28 1.99", "O 0.70 -3.29 1.54", "C 1.18 -0.99 1.92", "C -0.13 -0.46 1.37", "C -0.62 0.72 2.21", "O -1.12 -1.46 1.35", "H 3.31 -3.42 1.76", "H 2.64 -3.44 3.39", "H 3.49 -2.00 2.81", "H 1.88 -0.26 2.30", "H -0.82 0.39 3.23", "H 0.13 1.51 2.24", "H -1.53 1.11 1.76", "H -0.18 -2.82 1.41"], "nearest_atoms_of_the_slab": ["O 0.00 0.00 0.00", "Ti -1.80 -1.42 -0.45", "Ti 0.99 -4.07 -0.54", "O -0.26 -2.77 -0.85", "O 2.52 -2.69 -0.65", "O -2.92 0.06 -0.54", "O -3.02 -2.72 -0.58", "O 2.62 0.07 -0.61", "Ti 1.15 1.54 -0.61", "O 5.27 -2.77 -0.49", "O -0.23 2.76 -0.55", "O 2.57 -5.48 -0.47", "O -0.20 -5.47 -0.51", "O -2.98 2.81 -0.53", "Ti 3.80 -1.33 -0.64", "O 5.30 -5.53 -0.49", "Ti -4.46 1.39 -0.61", "O -1.56 -1.17 -2.45", "Ti -1.73 4.16 -0.61", "O 2.51 2.79 -0.54"]}}, "orbital_levels_from_the_vacuum_eV": {"about": "A thin slab's edges differ from a thick crystal's, and may be those of either face. An empty level within 1.2 eV of the vacuum is left out.", "r²SCAN+rVV10": {"clean_slab_over_the_whole_zone": {"highest_filled": -5.5, "lowest_empty": -3.78}, "free_adsorbate": {"highest_filled": -6.14, "lowest_empty": -2.11}, "clean_slab_on_the_mesh": {"highest_filled": -5.65, "lowest_empty": -3.76}, "with_the_adsorbate_on_the_mesh": {"highest_filled": -5.54, "lowest_empty": -3.68, "shares_of_those_on_the_adsorbate": [0.0, 0.0]}}, "HSE06": {"clean_slab_over_the_whole_zone": {"highest_filled": -6.16, "lowest_empty": -3.3}, "free_adsorbate": {"highest_filled": -6.67, "lowest_empty": -1.78}, "clean_slab_on_the_mesh": {"highest_filled": -6.31, "lowest_empty": -3.28}, "with_the_adsorbate_on_the_mesh": {"highest_filled": -6.26, "lowest_empty": -3.23, "shares_of_those_on_the_adsorbate": [0.0, 0.0]}}}, "runs_below": "They are those on the slab with its adsorbate, and any that ran out of memory. The references' had like inputs, and are left out with their warnings. The first steps were stopped after six on purpose, which the DFT code can call a failure.", "run_times": ["relaxations with a learned potential, and not DFT (119 atoms): 34 s on one shared H100.", "search for poses with the learned potential PET-MAD-S 1.6.0 and D3 (119 atoms): 1,336 s on 16 vCPUs (Intel Xeon).", "r²SCAN+rVV10 first steps from several poses in the DFT code, 4 runs (119 atoms): 446 to 703 s each on 8 vCPUs (AMD EPYC, Intel Xeon).", "r²SCAN+rVV10 relaxation, 6 runs (119 atoms): 244 to 1,120 s each on 8 vCPUs (AMD EPYC, Intel Xeon).", "r²SCAN+rVV10 single point, 4 runs (119 atoms): 315 to 1,480 s each on 16 vCPUs (AMD EPYC, Intel Xeon).", "rev-vdW-DF2 and RPBE single points, 2 runs (119 atoms): 133 to 205 s each on 8 vCPUs (Intel Xeon).", "HSE06 single point, 2 runs (119 atoms): 1,534 to 1,562 s each on 16 vCPUs (Intel Xeon).", "ωB97M-V single point, 2 runs (119 atoms): 4,933 to 6,185 s each on 16 vCPUs (Intel Xeon).", "run in the DFT code that needed more memory, 2 runs: 543 to 764 s each on 8 vCPUs (AMD EPYC)."]}